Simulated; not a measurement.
{"formula": "Ba2AgUO6", "space_group": "C2/m", "property": "refractive index and optical absorption", "method": {"name": "r²SCAN by independent particles, moved to HSE06's gap, without excitons, local fields, phonons or spin–orbit coupling", "program": "dft", "known_error": "We have no test on magnets, and in our tests on 54 other crystals with direct gaps over 1.2 eV, it missed the refractive index measured below the gap by 3% on average."}, "notes": ["Spin–orbit coupling, which is left out, narrows the band gap by an estimated 0.06 eV, and may move the onsets by as much.", "The onsets share the error of HSE06's gap. We have no test on such magnets, and in our tests on 44 magnetic insulators of 3d metals HSE06 missed the measured gap by 0.7 eV on average.", "The remaining notes are on the crystal's structure and ground state.", "r²SCAN can choose the wrong magnetic order, or give one to a crystal that really has none."], "caution": "The crystal's structure or ground state is in some doubt; see the notes after the results.", "values": {"refractive_index_at_long_wavelengths": 2.38, "electronic_permittivity": 5.7, "refractive_index_at_589_nm": 1.44, "refractive_index_at_589_nm_by_polarisation": {"along b": 0.78, "along c": 1.4, "perpendicular to the bc plane": 2.15}, "birefringence_at_long_wavelengths": 0.477, "birefringence_at_589_nm": 1.373, "abbe_number": null, "onset_of_direct_absorption_at_1_per_μm_eV": 1.89, "onset_above_band_gap_eV": 0.12, "onset_of_direct_absorption_at_10_per_μm_eV": 1.89, "direct_absorption_at_589_nm_per_μm": 18, "efficiency_of_an_ideal_solar_cell_0.5_μm_thick_by_direct_absorption_percent": 22.1}, "structure": {"cell": {"a": 10.867, "b": 5.898, "c": 6.018, "beta": 122.76}, "sites": [["Ag", "2a", 0, 0, 0], ["Ba", "4i", 0.2538, 0, 0.7692], ["U", "2d", 0, 0.5, 0.5], ["O", "4i", 0.2859, 0, 0.3609], ["O", "8j", 0.0425, 0.2536, 0.7879]], "relaxed_in": "r²SCAN", "starting_structure": "a calculated one from the Alexandria database"}, "ground_state": {"method": "r²SCAN", "program": "dft", "energy_above_hull_meV_per_atom": 29, "magnetic_order": "antiferromagnetic"}, "notes_on_the_results": {"notes": ["Every transition is moved up by 1.18 eV, which makes the least direct gap 1.89 eV, as in HSE06. The band gap in HSE06 is 1.77 eV, and without phonons nothing is absorbed between the two.", "The transition across r²SCAN's least direct gap is weak: its Kane energy 2|p|²/m is 0.01 eV, as a mean over polarisations. No transition at that point up to 3.0 eV higher has a mean Kane energy of 1 eV. But absorption is strong just above that gap, so the transition across the least direct gap doesn't describe the edge.", "Some polarisation reaches 1 per μm at 1.89 eV, and at 2.38 eV all of them do, a spread of 0.50 eV. The first polarisation lies along b and the last at 45° from a, 57° apart. In between, the strongest absorption falls back to 1.2 per μm, at 2.27 eV.", "Up to 9 eV, the mean ε₂, smoothed by 0.1 eV, has peaks of 8.1 at 1.9 eV, 5.0 at 3.1 eV, 5.5 at 4.9 eV and 3.1 at 6.7 eV.", "Light of 589 nm lies above the direct gap, so the index there is the real part of a complex one, which we haven't tested and which can change fast with the wavelength. The mean index doesn't rise from 656 nm to 486, where it is 4.50 and 2.28, so it has no Abbe number.", "The mean indices, the absorption, its onsets and the efficiency are from n and k averaged over the three principal polarisations, whose permittivities are the eigenvalues of the complex tensor. The electronic permittivity is the mean of those eigenvalues in the static limit, and so needn't be the mean index squared. At 589 nm the three polarisations have indices of 0.78, 1.40 and 2.15, and coefficients 4πk/λ of 43, 12 and 0.01 per μm. The onsets that are given for single polarisations are for linear ones, which needn't be these. Where the polarisations differ much, a real film or powder can be far from their mean, depending on its grains' size and orientation. Strong transitions at lower photon energies push at least one polarisation's ε₁ near or below zero there. Local fields and those transitions' lifetimes would move and weaken that resonance, so the values at this wavelength are only rough.", "Sunlight (AM1.5G) offers 20.6 mA/cm² above the band gap of 1.77 eV, of which a film 500 nm thick on a mirror, with no reflection at its front, absorbs 16.4 by direct transitions. With only the radiative loss of a perfect absorber with that gap, a film's efficiency would be 22.1%. That is as uncertain as the absorption near the edge.", "The shift exceeds the gap that it corrects, so the strength of the absorption near the edge is uncertain. Where that absorption is strong, the index is uncertain too, even at long wavelengths. In a magnet one shift for all transitions is crude, and those within an ion's own shell, which colour many such crystals, are missing. If p, d or f levels of uranium form a band edge, spin–orbit coupling mixes them, which can brighten a weak or forbidden transition, though not one that parity forbids, and can shrink the spread between polarisations. r²SCAN misplaces the f levels of uranium, so the transitions from or to them are unreliable.", "The remaining notes are on the crystal's structure and ground state.", "Without a U, the gap in r²SCAN of a compound with moments on an open d shell can be several times too narrow."]}, "run_times": {"this_property": ["HSE06 single point with band energies (20 atoms, 24 k-points, bands at 9 k-points, spin-polarised): 12 min on 16 vCPUs (Intel Xeon).", "r²SCAN single point with independent-particle optics, 2 runs (20 atoms, 288 k-points, spin-polarised): 3.6 min (1 k-point for the optics, 71 empty bands) and 1.9 h (111 empty bands, k·p interpolation between the k-points) on 16 vCPUs (Intel Xeon).", "Together these used 34 vCPU-hours."]}}